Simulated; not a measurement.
{"formula": "Li2CaHfF8", "space_group": "I-4", "property": "quasiparticle band gap", "method": {"name": "G₀W₀ from r²SCAN, without phonons or spin–orbit coupling, but for the values that name the coupling", "program": "dft", "known_error": "We have no test on such halides, and in our tests on 47 oxides of early transition metals G₀W₀ from r²SCAN was 0.3 eV wider than the measured band gaps on average, and 1.2 above the edges of absorption."}, "notes": ["For the gap with spin–orbit coupling, each band edge is moved as the coupling moves it in r²SCAN.", "Excitons absorb light below this gap: in our calculations on halides by 0.1 eV in a network with a narrow gap, as in PbI₂, and by 0.5 to 2.3 eV where the gap is wide or the complexes are separate, as in NaCl, LiF and Cs₂TiBr₆.", "The DFT code gives the quasiparticle levels, and our own scripts extrapolate them in plane waves and k-points and interpolate them onto a denser mesh of k-points.", "Coordinates of k are in the reciprocal axes of the conventional cell."], "values": {"band_gap_eV": 12.02, "gap_type": "indirect, but nearly direct", "valence_top_at": "near k = (0.17, 0.22, 1)", "conduction_bottom_at": "zone-boundary point k = (0.5, 0.5, 0)", "least_direct_gap_eV": 12.07, "least_direct_gap_at": "near k = (0.19, 0.3, 1)", "numerical_error_eV": 0.11, "quasiparticle_weight_at_valence_top": 0.81, "quasiparticle_weight_at_conduction_bottom": 0.85, "gap_between_the_same_states_in_r²SCAN_eV": 7.81, "gap_between_the_same_states_with_bare_exchange_eV": 21.1, "band_gap_with_spin_orbit_eV": 12.01, "valence_top_with_spin_orbit_at": "zone-boundary point k = (0, 0, 1)", "conduction_bottom_with_spin_orbit_at": "zone-boundary point k = (0.5, 0.5, 0.5)", "least_direct_gap_with_spin_orbit_eV": 12.05}, "structure": {"cell": {"a": 5.089, "c": 10.495}, "sites": [["Li", "2a", 0, 0, 0], ["Li", "2c", 0, 0.5, 0.25], ["Ca", "2b", 0, 0, 0.5], ["Hf", "2d", 0, 0.5, 0.75], ["F", "8g", 0.1468, 0.2874, 0.9112], ["F", "8g", 0.1843, 0.7856, 0.3203]], "relaxed_in": "r²SCAN", "starting_structure": "a measured one from the Crystallography Open Database"}, "ground_state": {"method": "r²SCAN", "program": "dft", "energy_above_hull_meV_per_atom": 0, "band_gap_eV": 7.81, "band_gap_with_spin_orbit_eV": 7.79, "magnetic_order": "none"}, "notes_on_the_results": {"notes": ["Other k-points, in another valley or along a flat band, lie so near an edge in energy that whether the gap is direct is too close to tell. Taken at face value, the valence band is 0.02 eV lower at the zone-boundary point k = (0, 0, 1) than at a point near k = (0.17, 0.22, 1), and the conduction band is about as high at the zone-boundary point k = (0.5, 0.5, 0.5) as at the zone-boundary point k = (0.5, 0.5, 0).", "On 32 k-points, with the screening and the empty bands cut off at 100 eV, G₀W₀'s gap is an unconverged 11.66 eV. Extrapolating the mesh, from 16 and 32 points, changes that by −0.01 eV. Extrapolating the basis, by runs with harder PAW files and cutoffs of up to 260 eV on a coarser mesh, and by a remainder that is fitted to higher cutoffs in small cells, changes it by +0.37 eV. An edge lies between the mesh's points, where the correction is interpolated. The numerical error is about ±0.11 eV, mostly from the basis.", "Leaving out phonons usually makes so wide a gap wider than the real one, but G₀W₀ itself can fall short here, and the two errors then partly cancel: against measured gaps with the phonons' narrowing removed, G₀W₀ from r²SCAN was 0.3 eV too narrow in MgO and 0.9 in LiF."]}, "run_times": {"this_property": ["G₀W₀@r²SCAN quasiparticle energies with their ground state, 5 runs (12 atoms): from 18 s (16 k-points, 358 bands, 100 eV screening cutoff) to 2.0 min (16 k-points, 703 bands, 165 eV screening cutoff) on 4 vCPUs (Intel Xeon), summing to 4.5 min.", "G₀W₀@r²SCAN quasiparticle energies with their ground state (12 atoms, 16 k-points, 1,343 bands, 260 eV screening cutoff): 62 s on 16 vCPUs (AMD EPYC).", "r²SCAN single point with band energies, 2 runs (12 atoms, 75 k-points): 9 s (bands at 5 k-points) and 9 s (bands at 3 k-points) on 4 vCPUs (Intel Xeon).", "r²SCAN+SOC single point with band energies (12 atoms, 75 k-points, with a search for the band edges over many further k-points): 14 s on 16 vCPUs (Intel Xeon).", "Together these used 40 vCPU-minutes."]}}